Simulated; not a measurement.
{"formula": "CaSi2O5", "space_group": "C2/c", "property": "relaxed structure and ground state", "method": {"name": "r²SCAN0", "program": "dft", "in_general": "The crystal is relaxed with density functional theory in a plane-wave PAW code, using r²SCAN0, a hybrid of r²SCAN with a quarter of exact exchange, with spin. DFT starts from a learned potential's guess (PET-MAD or PET-OMat) where that lies near the starting structure, and from the starting structure too where the guess goes far. A few collinear magnetic orders are tried wherever a moment survives, and the relaxation keeps the starting symmetry unless such an order lowers it. All this is at 0 K, for perfectly ordered crystals, without zero-point energy, spin–orbit coupling, a Hubbard U or long-range dispersion forces. Here r²SCAN relaxes each crystal first and searches its magnetic orders. r²SCAN0 then relaxes it again on a coarser k-mesh, and its energy is corrected to the usual mesh by the change that r²SCAN shows between the two. In HSE06, where we tested it, that leaves an error of about 2 meV per atom in an insulator, and up to 20 in a metal. Where both functionals give a crystal no moments and a gap of over 0.15 eV, and r²SCAN shows that the coarser mesh displaces its structure, that is corrected in the same way."}, "values": {"volume_Å3_per_atom": 9.87, "density_g_per_cm3": 3.7, "formation_energy_eV_per_atom": -3.181, "band_gap_eV": 8.35, "least_direct_gap_eV": 8.59, "magnetic_order": "none"}, "structure": {"cell": {"a": 6.318, "b": 8.346, "c": 6.528, "beta": 113.36}, "sites": [["Ca", "4e", 0, 0.3286, 0.25], ["Si", "4a", 0, 0, 0], ["Si", "4e", 0, 0.6861, 0.25], ["O", "4e", 0, 0.0587, 0.25], ["O", "8f", 0.0954, 0.2, 0.6038], ["O", "8f", 0.198, 0.4327, 0.9125]], "relaxed_in": "r²SCAN0", "starting_structure": "a guess that was made from an entry of the Crystallography Open Database, and that a learned potential may have relaxed", "before_relaxation": {"space_group": "C2/c", "cell": {"a": 6.407, "b": 8.484, "c": 6.623, "beta": 113.15}, "sites": [["Ca", "4e", 0, 0.3291, 0.25], ["Si", "4a", 0, 0, 0], ["Si", "4e", 0, 0.686, 0.25], ["O", "4e", 0, 0.0596, 0.25], ["O", "8f", 0.0958, 0.2003, 0.6029], ["O", "8f", 0.1967, 0.4331, 0.9132]]}}, "notes_on_the_results": {"notes": ["Relaxed CaSi₂O₅: space group C2/c, 16 atoms in the primitive cell, 9.87 Å³ per atom, 3.70 g/cm³", "Neighbours: Ca has 9 O (7 at 2.25 to 2.40 and 2 at 3.06 Å) and 1 Si at 2.98 Å [2 more O at 3.34 Å]. Si1 has 6 O (2 at 1.70, 2 at 1.81 and 2 at 1.85 Å) [SiO₆ octahedron]. Si2 has 4 O at 1.62 Å [SiO₄ tetrahedron, angles 104 to 112°]. O1 has 2 Si at 1.70 Å (147° apart) and 1 Ca at 2.25 Å. O2 has 2 Si at 1.62 and 1.81 Å (128° apart) and 2 Ca at 2.36 and 2.40 Å. O3 has 2 Si at 1.62 and 1.85 Å (145° apart) and 2 Ca at 2.37 and 3.06 Å. The shortest Si–Si distance is 3.09 Å and Ca–Ca 3.77 Å.", "Formation energy: −3.181 eV per atom, from fcc Ca (space group Fm-3m), Si (space group Fd-3m) and O₂ molecules.", "Magnetism: no moments.", "r²SCAN had relaxed the crystal to 10.04 Å³ per atom.", "Band gap (r²SCAN0): 8.35 eV, indirect, from a point near k = (0.43, 0.04, −0.19) to Γ. The least direct gap is 8.59 eV, at Γ. On this structure r²SCAN's gap is 5.99 eV, and its least direct gap is 6.22 eV. Here k is in the reciprocal axes of the conventional cell."]}, "run_times": {"this_calculation": ["The learned potential PET-MAD, first guess at the structure, which DFT may not use (16 atoms): 13 s on 4 vCPUs (AMD EPYC).", "r²SCAN single point, 2 runs (16 atoms): 7 s (3×3×3 k-mesh) and 9 s (63 k-points, spin-polarised) on 4 vCPUs (AMD EPYC).", "r²SCAN single point, 2 runs (16 atoms, 294 k-points): 7 to 15 s each on 16 vCPUs (Intel Xeon).", "r²SCAN relaxation (16 atoms, 63 k-points, 5 steps): 5 s on 16 vCPUs (AMD EPYC).", "r²SCAN0 relaxation (16 atoms, 3×3×3 k-mesh, 6 steps): 22 s on 16 vCPUs (Intel Xeon).", "r²SCAN single point with band energies (16 atoms, 63 k-points, bands at 115 k-points): 7 s on 16 vCPUs (AMD EPYC).", "r²SCAN single point with band energies, 2 runs (16 atoms, 63 k-points): 12 s (bands at 28 k-points) and 12 s (bands at 15 k-points) on 4 vCPUs (AMD EPYC).", "r²SCAN0 single point with band energies (16 atoms, 45 k-points, bands at 2 k-points): 17 s on 16 vCPUs (Intel Xeon).", "Together these used 23 vCPU-minutes."]}}